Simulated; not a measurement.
{"material": "amorphous Hf₄₃Al₃₁Y₁₅La₁₁ oxynitride with 24% N", "family": "amorphous high-κ oxides", "design": {"base": "Hf", "second": "Y", "second_percent": 15, "third": "Al", "third_percent": 31, "fourth": "La", "fourth_percent": 11, "nitrogen": 24}, "nominal_atomic_percent": {"Al": 12.25, "Hf": 16.99, "La": 4.35, "N": 14.52, "O": 45.98, "Y": 5.93}, "method": "One cell of this glass, which learned potentials quenched from the melt and DFT then relaxed. One cell's values scatter about the glass's. Springs kept the hot anions from pairing. So fast a quench leaves more disorder than a real glass has, and the composition may really crystallise or unmix. VASP then calculated the cells in r²SCAN+rVV10 at one k-point, without spin. A cell counts as relaxed if no force is over 0.15 eV/Å. A learned potential proposes how the ions follow a strain or a field, and directions in which it slides are pinned. That can leave one cell's modulus a fifth too high. The moduli are Voigt's averages, an upper bound. Neighbours are counted within 1.32 times the cation's usual distance to its three nearest anions, and their means are over the cations. The mean bond length averages each kind of bond's median. The formation energy is from the elements' crystals and molecules, whose runs had their own cutoff and k-meshes, with no correction. The electrons' responses are plain r²SCAN's. The spectrum is of independent electrons on a finer mesh, with the empty bands raised by HSE06's shift. Tauc's line is fitted where α is 30,000 to 200,000 per cm, and no gap is given where it ends well below the cells' lowest transitions. The index is at 633 nm, from ε∞ in a finite field, with that spectrum's dispersion.", "check_against_measurements": {"summary": "Against measurements on dense films and bulk glasses of oxides and oxynitrides, this method's mean error, and its root-mean-square error in a change, were: density 1% low and 5% (45 cases); Young's modulus 18% low and 21% (29 cases); index 1% high and 3% (34 cases); dielectric constant κ 3% low and 37% (76 cases); Tauc gap 13% low and 23% (31 cases, and 1 with no value). Over amorphous materials of all sorts, they were 1% high and 2% for 50 bond lengths, and 1% high and 13% for 53 coordination numbers. No formation energy or thermal conductivity was compared.", "properties": {"density": {"bar": "met", "least_change_taken_as_resolved": "12%"}, "Young's modulus": {"bar": "missed, with an error in a change of 21% (23% among films), against a bar of 11% and 64% for predicting no change", "least_change_taken_as_resolved": "26%"}, "refractive index": {"bar": "missed, with an error in a change of 4.1% among films, against a bar of 3.5% and 19% for predicting no change", "least_change_taken_as_resolved": "7%"}, "dielectric constant κ": {"bar": "missed, with an error in a change of 37% (45% among films), against a bar of 15% and 90% for predicting no change", "least_change_taken_as_resolved": "57%"}, "Tauc gap": {"bar": "missed, with an error in a change of 23%, against a bar of 9% and 39% for predicting no change", "least_change_taken_as_resolved": "26%"}, "mean bond length": {"bar": "missed, with an error in a change of 2.7% among films, against a bar of 2% and 22% for predicting no change", "least_change_taken_as_resolved": "4%"}, "mean coordination number": {"bar": "missed, with an error in a change of 13% (15% among films), against a bar of 10% and 69% for predicting no change", "least_change_taken_as_resolved": "17%"}}}, "atoms_in_the_cell": {"Al": 12, "Hf": 17, "La": 5, "N": 15, "O": 46, "Y": 6}, "density_g_per_cm3": 6.978, "youngs_modulus_gpa": 127.575, "mean_coordination": 5.625, "mean_bond_length_angstrom": 2.156, "formation_energy_ev_per_atom": -3.054, "bulk_modulus_gpa": 102.682, "shear_modulus_gpa": 49.336, "failures": [], "structure_from_the_learned_potential": {"cubic_cell_side_angstrom": 10.975, "positions_angstrom": {"Al": [[9.976, 0.752, 0.298], [2.274, 3.767, 6.551], [2.837, 6.957, 6.06], [10.97, 10.749, 3.014], [10.004, 7.747, 3.39], [7.664, 9.431, 2.061], [7.799, 7.062, 5.915], [9.085, 7.247, 0.428], [7.557, 3.231, 8.753], [9.039, 0.889, 8.581], [1.988, 5.397, 4.109], [10.393, 4.671, 7.786]], "Hf": [[4.816, 4.975, 4.956], [10.901, 6.668, 5.875], [4.981, 2.891, 1.608], [10.478, 4.475, 3.126], [8.341, 2.058, 3.104], [5.414, 0.02, 3.437], [5.375, 2.038, 6.234], [3.861, 0.656, 9.615], [6.025, 10.104, 7.656], [2.233, 8.411, 3.589], [7.484, 6.11, 9.209], [1.035, 1.941, 8.545], [8.154, 3.962, 5.626], [0.847, 6.684, 9.708], [10.701, 1.5, 5.586], [9.439, 3.618, 10.888], [6.696, 0.41, 0.201]], "La": [[1.803, 3.431, 0.469], [4.281, 4.952, 9.047], [10.11, 9.002, 8.189], [5.276, 8.27, 4.939], [2.515, 10.513, 6.289]], "N": [[10.725, 6.545, 7.982], [8.459, 4.151, 3.414], [0.284, 6.307, 3.752], [10.924, 2.345, 10.34], [9.034, 4.338, 8.988], [5.944, 10.025, 1.501], [10.02, 4.676, 5.938], [1.558, 2.082, 6.314], [1.589, 8.232, 5.742], [3.741, 9.726, 3.863], [5.795, 10.308, 9.659], [3.36, 6.661, 4.078], [8.605, 7.807, 2.135], [9.325, 7.867, 5.199], [6.46, 1.642, 2.473]], "O": [[9.38, 0.226, 3.582], [10.654, 4.59, 1.122], [3.289, 2.014, 1.905], [8.667, 2.037, 5.185], [2.421, 5.749, 10.451], [8.533, 10.583, 0.889], [5.663, 6.897, 9.527], [8.544, 7.773, 9.775], [10.46, 10.601, 6.297], [10.826, 7.405, 0.28], [8.19, 5.647, 0.337], [7.069, 8.549, 6.575], [7.597, 5.807, 7.13], [5.133, 4.618, 2.879], [10.098, 1.914, 7.61], [1.144, 4.032, 8.1], [0.262, 9.001, 2.934], [2.829, 2.452, 9.568], [4.394, 9.182, 6.91], [5.485, 7.077, 1.545], [4.257, 4.295, 0.406], [5.203, 1.761, 10.857], [1.778, 5.515, 6.049], [3.014, 3.999, 4.776], [1.119, 0.319, 4.241], [1.288, 8.515, 9.331], [0.037, 2.655, 3.733], [4.689, 0.814, 7.708], [4.087, 3.605, 6.954], [6.262, 0.19, 5.647], [2.617, 8.023, 1.571], [3.26, 10.174, 10.827], [9.098, 2.098, 1.256], [1.894, 4.467, 2.602], [7.019, 9.651, 3.75], [4.249, 1.421, 4.64], [10.08, 10.861, 9.652], [0.333, 0.185, 1.334], [7.998, 1.794, 9.733], [8.106, 10.666, 7.705], [2.065, 0.211, 8.532], [6.684, 6.303, 4.66], [4.392, 6.307, 6.53], [7.143, 2.721, 7.172], [6.398, 4.302, 9.448], [6.142, 3.552, 5.071]], "Y": [[1.34, 9.36, 0.407], [4.931, 8.654, 0.056], [3.641, 6.016, 1.686], [7.089, 5.902, 2.384], [2.31, 2.151, 3.818], [8.393, 10.211, 5.437]]}}, "structure_relaxed_by_dft": {"cubic_cell_side_angstrom": 10.96, "positions_angstrom": {"Al": [[9.969, 0.76, 0.303], [2.289, 3.779, 6.55], [2.845, 6.963, 6.043], [10.951, 10.741, 3.014], [9.989, 7.74, 3.377], [7.649, 9.414, 2.071], [7.802, 7.056, 5.919], [9.052, 7.261, 0.416], [7.549, 3.224, 8.733], [9.029, 0.884, 8.566], [1.989, 5.393, 4.119], [10.38, 4.668, 7.748]], "Hf": [[4.827, 4.964, 4.961], [10.897, 6.674, 5.857], [4.988, 2.883, 1.617], [10.485, 4.478, 3.099], [8.341, 2.054, 3.107], [5.395, 0.022, 3.441], [5.37, 2.027, 6.222], [3.869, 0.667, 9.605], [6.016, 10.083, 7.658], [2.218, 8.402, 3.575], [7.472, 6.096, 9.198], [1.047, 1.955, 8.521], [8.137, 3.984, 5.62], [0.818, 6.632, 9.698], [10.669, 1.521, 5.582], [9.417, 3.608, 10.859], [6.694, 0.416, 0.22]], "La": [[1.815, 3.406, 0.479], [4.272, 4.937, 9.057], [10.15, 9.009, 8.162], [5.284, 8.252, 4.944], [2.521, 10.51, 6.269]], "N": [[10.685, 6.549, 7.955], [8.454, 4.155, 3.388], [0.301, 6.32, 3.723], [10.916, 2.335, 10.325], [9.026, 4.331, 8.954], [5.936, 10.005, 1.506], [10.048, 4.638, 5.893], [1.56, 2.095, 6.304], [1.581, 8.226, 5.733], [3.743, 9.692, 3.863], [5.757, 10.309, 9.661], [3.362, 6.659, 4.079], [8.585, 7.791, 2.135], [9.308, 7.865, 5.182], [6.462, 1.622, 2.454]], "O": [[9.366, 0.219, 3.591], [10.648, 4.604, 1.082], [3.299, 2.003, 1.918], [8.646, 2.041, 5.187], [2.396, 5.7, 10.446], [8.528, 10.556, 0.9], [5.64, 6.873, 9.51], [8.5, 7.779, 9.752], [10.454, 10.594, 6.309], [10.79, 7.431, 0.253], [8.184, 5.645, 0.32], [7.068, 8.529, 6.586], [7.611, 5.772, 7.104], [5.117, 4.614, 2.88], [10.086, 1.91, 7.6], [1.15, 4.063, 8.1], [0.257, 8.995, 2.924], [2.835, 2.47, 9.531], [4.39, 9.16, 6.898], [5.477, 7.069, 1.55], [4.248, 4.285, 0.419], [5.198, 1.766, 10.845], [1.778, 5.522, 6.04], [3.02, 4.0, 4.785], [1.117, 0.315, 4.238], [1.347, 8.438, 9.31], [10.949, 2.622, 3.694], [4.689, 0.808, 7.701], [4.103, 3.597, 6.948], [6.232, 0.17, 5.625], [2.613, 8.015, 1.553], [3.227, 10.212, 10.845], [9.059, 2.091, 1.238], [1.839, 4.402, 2.656], [7.004, 9.629, 3.753], [4.227, 1.415, 4.634], [10.069, 10.844, 9.65], [0.337, 0.196, 1.341], [7.999, 1.795, 9.724], [8.076, 10.662, 7.697], [2.056, 0.214, 8.524], [6.69, 6.266, 4.67], [4.387, 6.298, 6.528], [7.127, 2.722, 7.154], [6.402, 4.282, 9.46], [6.141, 3.521, 5.035]], "Y": [[1.32, 9.352, 0.386], [4.876, 8.663, 0.08], [3.649, 6.011, 1.69], [7.081, 5.889, 2.379], [2.287, 2.162, 3.823], [8.377, 10.197, 5.436]]}}, "run_times": ["melt and quench on the learned potential PET-MAD-S 1.6 (with VASP's single points, to correct its pressure), 6 runs (99 to 101 atoms): 4,751 to 6,464 s each on 4 vCPUs (AMD EPYC, Intel Xeon).", "r²SCAN+rVV10 relaxation in VASP, 6 runs (99 to 101 atoms): 251 to 2,061 s each on 16 vCPUs (AMD EPYC).", "r²SCAN response to a field in VASP, 4 runs (99 to 101 atoms): 1,071 to 5,526 s each on 16 vCPUs (AMD EPYC).", "r²SCAN+rVV10 force constants in VASP, 4 runs (99 to 101 atoms): 692 to 1,296 s each on 16 vCPUs (AMD EPYC, Intel Xeon).", "r²SCAN+rVV10 elastic constants in VASP, 6 runs (99 to 101 atoms): 993 to 2,431 s each on 16 vCPUs (AMD EPYC, Intel Xeon).", "HSE06 levels in VASP, 4 runs (99 to 101 atoms): 151 to 395 s each on 16 vCPUs (AMD EPYC, Intel Xeon).", "r²SCAN optical spectrum in VASP, 4 runs (99 to 101 atoms): 723 to 1,017 s each on 16 vCPUs (AMD EPYC, Intel Xeon)."]}